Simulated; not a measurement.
{"material": "I4/mmm NbPd₃(112) on Pm-3m ScPt₃(111)", "family": "joints between two conductors", "design": {"substrate": "ScPt3", "film": "NbPd3", "fit": 1}, "method": "One abrupt interface between two stoichiometric slabs in vacuum, at 0 K, with the film strained to the substrate. Indices are on the axes of each space group's standard setting. Each crystal was relaxed beforehand in r²SCAN+rVV10 in VASP. The learned potential PET-MAD ranked its faces and endings, and with D3 chose the arrangement, and but for magnetic metals and some other magnets set the film's thinning and inner displacements and each slab's far face, which DFT holds as they are. r²SCAN+rVV10 in our DFT code (PAW, 480 eV, dipole correction) relaxed up to 6 Å on each side of the interface, and the same atoms of each slab alone, for up to three pairs of endings. The values are those of the pair with the highest work of separation less the cost of its two cuts, which is the potential's less what the bare slabs gain in DFT.", "check_against_measurements": {"summary": "The works were compared with published values for 30 pairs. The 6 pairs of solid elements, whose values rest on estimated surface energies, were 0.27 J/m² off (root mean square), but the 24 of a metal on a carbide, nitride or boride, mostly measured as liquid drops and then raised by 28% (the median by which the solid metals' calculated surface energies exceed their liquids' measured surface tensions), were 1.3 J/m² too high on average, and their differences hardly beat predicting none (1.15 against 1.26 J/m²). The work functions of 41 faces, nearly all of elements, were 0.31 eV off, and 0.11 eV too low on average. Works between other compounds, and the distance, are unchecked. About a fifth of the library was added after this comparison: most of its magnets, ordered alloys and semimetals, every crystal of over 24 atoms, and those with Pr, Nd or a noble gas.", "properties": {"work of separation": {"bar": "missed, with an error in a change of 1.18 J/m², against a bar of 0.45 and 1.44 for predicting no change", "least_change_taken_as_resolved": "1.45 J/m²"}, "contact potential": {"bar": "missed, with an error in a change of 0.41 eV, against a bar of 0.30 and 0.82 for predicting no change", "least_change_taken_as_resolved": "0.45 eV"}}}, "warnings": ["Nothing tests how far the two crystals would react in time, or whether this interface could be grown. Other faces, endings or oxygen contents can give very different values."], "substrate": {"formula": "ScPt3", "space_group": "Pm-3m", "lattice_lengths_A": [3.973, 3.973, 3.973], "face": "(111)", "cells_in_the_ending": 1, "outer_planes_before_relaxing": "ScPt₃, ScPt₃ at 2.3 Å", "on_the_relaxed_bare_face": "each element's outermost atom lies at a depth of 0.0 Å for Sc and 0.1 Å for Pt", "bare_work_function_eV": 4.94}, "film": {"formula": "NbPd3", "space_group": "I4/mmm", "lattice_lengths_A": [3.896, 3.896, 7.995], "face": "(112)", "cells_in_the_ending": 1, "outer_planes_before_relaxing": "NbPd₃, NbPd₃ at 2.3 Å", "on_the_relaxed_bare_face": "each element's outermost atom lies at a depth of 0.0 Å for Pd and 0.2 Å for Nb", "note": "The lattice lengths are the unstrained crystal's, and the bare levels the strained film's.", "bare_work_function_eV": 4.91}, "fit": "2 cells of NbPd₃(112) on 2 of ScPt₃(111), with [1-10] along [10-1], in 54.7 Å² and 96 atoms; the film is strained by +2.0% and +0.2% in the plane and −0.6% along its normal", "values": {"work_of_separation_J_per_m2": 4.49, "shortest_distance_across_A": 2.68, "contact_potential_eV": -0.03}, "standard_errors": {}, "definitions": {"work_of_separation_J_per_m2": "The energy to part the interface into two relaxed slabs, with the film still strained.", "shortest_distance_across_A": "The shortest distance between an atom of the substrate and one of the film.", "contact_potential_eV": "The film's work function less the substrate's, on the bare faces that join."}, "search": ["the learned potential PET-MAD, with D3's dispersion, relaxed 32 placings, and has a work of separation of 4.63 J/m² for this one", "ScPt₃ ends, before relaxing and in one cell of its face, in ScPt₃, ScPt₃ at 2.3 Å", "NbPd₃ ends, before relaxing and in one cell of its face, in NbPd₃, NbPd₃ at 2.3 Å"], "other_endings": [], "bonding": "shortest distance across 2.68 Å (Nb–Pt, the film's atom first); contacts within 1.17 times their covalent radii and 0.7 Å of both atoms' shortest: Nb–Pt 9.1 per nm² at 2.68–2.74 Å, Pd–Pt 23.8 per nm² at 2.72–2.94 Å, Pd–Sc 9.1 per nm² at 2.85–2.95 Å, Nb–Sc 1.8 per nm² at 3.14 Å", "structure": {"cell_A": [[5.619, 0.0, 0.0], [0.0, 9.733, 0.0], [0.0, 0.0, 38.4]], "symbols": "Sc Pt Pt Pt Sc Pt Pt Pt Sc Pt Pt Pt Sc Pt Pt Pt Sc Pt Pt Pt Sc Pt Pt Pt Sc Pt Pt Pt Sc Pt Pt Pt Sc Pt Pt Pt Sc Pt Pt Pt Sc Pt Pt Pt Sc Pt Pt Pt Nb Pd Pd Pd Nb Pd Pd Pd Nb Pd Pd Pd Nb Pd Pd Pd Nb Pd Pd Pd Nb Pd Pd Pd Nb Pd Pd Pd Nb Pd Pd Pd Nb Pd Pd Pd Nb Pd Pd Pd Nb Pd Pd Pd Nb Pd Pd Pd", "substrate_atoms": 48, "positions_from_the_learned_potential_A": [[2.81, 1.63, 6.7], [4.24, 4.04, 6.73], [5.62, 1.66, 6.73], [1.38, 4.04, 6.73], [5.62, 3.25, 8.97], [4.21, 0.82, 9.01], [2.81, 3.24, 9.01], [1.41, 0.82, 9.01], [0.0, 0.0, 11.28], [1.4, 2.43, 11.28], [2.81, 0.0, 11.28], [4.21, 2.43, 11.28], [2.81, 1.62, 13.58], [4.21, 4.06, 13.58], [5.62, 1.62, 13.58], [1.4, 4.06, 13.58], [0.0, 3.25, 15.88], [4.22, 0.82, 15.87], [2.81, 3.23, 15.87], [1.4, 0.82, 15.87], [0.0, 9.73, 18.12], [1.44, 2.46, 18.24], [2.81, 9.73, 18.18], [4.19, 2.46, 18.24], [5.62, 6.49, 6.7], [1.43, 8.91, 6.73], [2.81, 6.52, 6.73], [4.19, 8.91, 6.73], [2.81, 8.11, 8.97], [1.4, 5.68, 9.01], [5.62, 8.11, 9.01], [4.22, 5.68, 9.01], [2.81, 4.87, 11.28], [4.21, 7.3, 11.28], [0.0, 4.87, 11.28], [1.4, 7.3, 11.28], [0.0, 6.49, 13.58], [1.4, 8.92, 13.58], [2.81, 6.49, 13.58], [4.21, 8.92, 13.58], [2.81, 8.11, 15.9], [1.4, 5.69, 15.82], [0.0, 8.14, 15.86], [4.22, 5.69, 15.83], [2.81, 4.9, 18.0], [4.25, 7.26, 18.19], [5.62, 4.88, 18.13], [1.37, 7.26, 18.19], [5.62, 0.19, 31.48], [2.81, 0.16, 31.7], [4.21, 2.54, 31.65], [1.41, 2.54, 31.65], [2.81, 1.71, 29.5], [5.62, 1.75, 29.41], [1.4, 9.03, 29.4], [4.22, 9.03, 29.4], [5.62, 8.17, 27.17], [2.81, 8.17, 27.17], [4.21, 0.87, 27.17], [1.41, 0.87, 27.17], [2.81, 9.71, 24.95], [5.62, 9.72, 24.94], [1.4, 2.43, 24.94], [4.22, 2.43, 24.94], [0.0, 1.58, 22.67], [2.81, 1.55, 22.72], [4.22, 8.85, 22.7], [1.41, 8.85, 22.7], [2.81, 8.02, 20.33], [5.62, 7.96, 20.47], [1.41, 0.7, 20.49], [4.21, 0.7, 20.5], [5.62, 5.06, 31.48], [2.81, 5.03, 31.7], [4.21, 7.41, 31.65], [1.41, 7.41, 31.65], [2.81, 6.58, 29.5], [5.62, 6.62, 29.41], [1.4, 4.16, 29.4], [4.22, 4.16, 29.4], [5.62, 3.31, 27.17], [2.81, 3.31, 27.17], [4.21, 5.74, 27.17], [1.41, 5.74, 27.17], [2.81, 4.86, 24.94], [5.62, 4.86, 24.94], [1.41, 7.28, 24.92], [4.22, 7.28, 24.92], [0.0, 6.44, 22.67], [2.81, 6.42, 22.66], [4.22, 4.01, 22.7], [1.41, 4.01, 22.71], [2.81, 3.05, 20.53], [5.62, 3.11, 20.46], [1.43, 5.56, 20.43], [4.2, 5.56, 20.44]], "relaxed_positions_A": [[2.81, 1.63, 6.7], [4.24, 4.04, 6.73], [5.62, 1.66, 6.73], [1.38, 4.04, 6.73], [5.62, 3.25, 8.97], [4.21, 0.82, 9.01], [2.81, 3.24, 9.01], [1.41, 0.82, 9.01], [0.0, 0.0, 11.28], [1.4, 2.43, 11.28], [2.81, 0.0, 11.28], [4.21, 2.43, 11.28], [2.81, 1.62, 13.58], [4.21, 4.06, 13.58], [5.62, 1.62, 13.58], [1.4, 4.06, 13.58], [0.0, 3.26, 15.88], [4.22, 0.82, 15.89], [2.81, 3.23, 15.87], [1.4, 0.82, 15.89], [0.0, 9.73, 18.13], [1.43, 2.46, 18.23], [2.81, 9.73, 18.2], [4.19, 2.46, 18.23], [5.62, 6.49, 6.7], [1.43, 8.91, 6.73], [2.81, 6.52, 6.73], [4.19, 8.91, 6.73], [2.81, 8.11, 8.97], [1.4, 5.68, 9.01], [5.62, 8.11, 9.01], [4.22, 5.68, 9.01], [2.81, 4.87, 11.28], [4.21, 7.3, 11.28], [0.0, 4.87, 11.28], [1.4, 7.3, 11.28], [0.0, 6.49, 13.58], [1.4, 8.92, 13.58], [2.81, 6.49, 13.58], [4.21, 8.92, 13.58], [2.81, 8.12, 15.89], [1.4, 5.69, 15.83], [0.0, 8.13, 15.87], [4.22, 5.69, 15.83], [2.81, 4.91, 18.0], [4.25, 7.27, 18.2], [5.62, 4.89, 18.13], [1.37, 7.27, 18.2], [5.62, 0.16, 31.49], [2.81, 0.12, 31.71], [4.21, 2.51, 31.66], [1.41, 2.51, 31.66], [2.81, 1.67, 29.51], [5.62, 1.72, 29.42], [1.4, 9.0, 29.41], [4.22, 8.99, 29.41], [5.62, 8.14, 27.18], [2.81, 8.14, 27.18], [4.21, 0.84, 27.18], [1.41, 0.84, 27.18], [2.81, 9.69, 24.95], [5.62, 9.7, 24.95], [1.4, 2.41, 24.95], [4.22, 2.41, 24.95], [0.0, 1.58, 22.67], [2.81, 1.55, 22.73], [4.21, 8.86, 22.71], [1.41, 8.86, 22.71], [2.81, 8.05, 20.32], [5.62, 7.95, 20.48], [1.4, 0.71, 20.52], [4.22, 0.71, 20.52], [5.62, 5.02, 31.49], [2.81, 4.99, 31.71], [4.21, 7.37, 31.66], [1.41, 7.37, 31.66], [2.81, 6.54, 29.51], [5.62, 6.59, 29.42], [1.4, 4.13, 29.41], [4.22, 4.13, 29.41], [5.62, 3.27, 27.18], [2.81, 3.27, 27.18], [4.21, 5.7, 27.18], [1.41, 5.7, 27.18], [2.81, 4.85, 24.94], [5.62, 4.84, 24.95], [1.4, 7.27, 24.93], [4.22, 7.27, 24.93], [0.0, 6.45, 22.68], [2.81, 6.4, 22.67], [4.21, 4.0, 22.7], [1.41, 4.0, 22.7], [2.81, 3.05, 20.53], [5.62, 3.11, 20.46], [1.42, 5.56, 20.43], [4.2, 5.56, 20.43]], "largest_force_eV_per_A": 0.027}, "run_times": ["structure search with the learned potential PET-MAD and D3 (96 atoms): 167 s on 16 vCPUs (AMD EPYC).", "r²SCAN+rVV10 relaxation of a slab in our DFT code, 3 runs (48 to 96 atoms): 34 to 219 s each on 16 vCPUs (AMD EPYC, Intel Xeon).", "r²SCAN+rVV10 single point of a slab in our DFT code, 3 runs (48 to 96 atoms): 34 to 318 s each on 16 vCPUs (AMD EPYC)."]}